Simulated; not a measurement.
{"formula": "Bi2ScO4F", "space_group": "P4/mmm", "property": "spin–orbit splittings at the band edges", "method": {"name": "r²SCAN with spin–orbit coupling", "program": "dft", "known_error": "In our tests on 11 semiconductors with no atom heavier than tellurium, r²SCAN's split-off energies were typically 5% under the measured ones (in Carrier and Wei, arXiv:cond-mat/0403409), while its gaps are usually too narrow, and its spin splittings have had only one test against measurement (Sakano et al., arXiv:1205.3005)."}, "notes": ["The bands, and so the gap, were made self-consistent with spin–orbit coupling, with no atom moved.", "The crystal has an inversion, which with time reversal keeps every level twofold, so no band's spins are split.", "Coordinates of k are in the reciprocal axes of the conventional cell.", "The remaining notes are on the crystal's structure and ground state.", "The gap in r²SCAN is typically 20 to 30% too narrow, by our tests.", "With spin–orbit coupling a gap in r²SCAN is usually too narrow, so it needn't be nearer the real one than the gap without."], "values": {"r²SCAN_gap_without_the_coupling_eV": 1.98, "r²SCAN_gap_with_the_coupling_eV": 1.83, "valence_top_at": "near k = (0.18, 0, 0)", "conduction_bottom_at": "Γ", "valence_spin_splitting_meV": 0, "valence_spin_splitting_coefficient_α_eV_Å": 0, "conduction_spin_splitting_meV": 0, "conduction_spin_splitting_coefficient_α_eV_Å": 0}, "structure": {"cell": {"a": 3.707, "c": 8.379}, "sites": [["Bi", "2g", 0, 0, 0.2918], ["Sc", "1c", 0.5, 0.5, 0], ["O", "4i", 0, 0.5, 0.1527], ["F", "1d", 0.5, 0.5, 0.5]], "relaxed_in": "r²SCAN", "starting_structure": "a calculated one from the Open Quantum Materials Database"}, "ground_state": {"method": "r²SCAN", "program": "dft", "energy_above_hull_meV_per_atom": 64, "magnetic_order": "none"}, "notes_on_the_results": {"notes": ["Without the coupling, neither edge is a threefold level that lies clear of the other bands, so no split-off energy is given."]}, "run_times": {"this_property": ["r²SCAN+SOC single point with band energies (8 atoms, 72 k-points, with a search for the band edges over many further k-points): 8 s on 16 vCPUs (AMD EPYC)."]}}